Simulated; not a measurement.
{"formula": "Ba5Cd2As4O2", "space_group": "C2/m", "property": "refractive index and optical absorption", "method": {"name": "r²SCAN+rVV10 by independent particles, moved to HSE06's gap, without excitons, local fields, phonons or spin–orbit coupling", "program": "dft", "known_error": "In our tests on 54 crystals with direct gaps over 1.2 eV, it missed the refractive index measured below the gap by 3% on average, while Abbe numbers were about a quarter too high, and absorption near the edge was often only half the measured."}, "notes": ["Local fields, which are strong in a molecule or a molecular ion, would lower the index most along its bonds, and can halve the birefringence.", "Coordinates of k are in the reciprocal axes of the conventional cell."], "caution": "Some of these results are doubtful; see the notes after them.", "structure": {"cell": {"a": 16.83, "b": 4.657, "c": 11.72, "beta": 131.87}, "sites": [["Ba", "2a", 0, 0, 0], ["Ba", "4i", 0.0267, 0, 0.7036], ["Ba", "4i", 0.2827, 0, 0.6463], ["Cd", "4i", 0.2641, 0, 0.1261], ["As", "4i", 0.3583, 0, 0.002], ["As", "4i", 0.4041, 0, 0.4383], ["O", "4i", 0.132, 0, 0.3113]], "relaxed_in": "r²SCAN+rVV10", "starting_structure": "a guess, made by putting other elements into another crystal's structure, and relaxing or resizing it with learned potentials"}, "values": {"refractive_index_at_long_wavelengths": 2.94, "electronic_permittivity": 8.66, "refractive_index_at_589_nm": 3.57, "refractive_index_at_589_nm_by_polarisation": {"at 21° from a": 3.41, "along b": 3.5, "at 63° from c": 3.79}, "birefringence_at_long_wavelengths": 0.196, "birefringence_at_589_nm": 0.382, "abbe_number": null, "onset_of_direct_absorption_at_1_per_μm_eV": 0.85, "onset_above_band_gap_eV": 0.08, "onset_of_direct_absorption_at_10_per_μm_eV": 2.14, "direct_absorption_at_589_nm_per_μm": 8.3, "efficiency_of_an_ideal_solar_cell_0.5_μm_thick_by_direct_absorption_percent": 17.9}, "ground_state": {"method": "r²SCAN+rVV10", "program": "dft", "energy_above_hull_meV_per_atom": 0, "magnetic_order": "none"}, "notes_on_the_results": {"notes": ["Every transition is moved up by 0.33 eV, which makes the least direct gap 0.82 eV, as in HSE06. The band gap in HSE06 is 0.77 eV, and without phonons nothing is absorbed between the two.", "The transition across r²SCAN+rVV10's least direct gap, at the zone-boundary point k = (1, 0, −0.5), is weak: its Kane energy 2|p|²/m is 0.59 eV, as a mean over polarisations. The first transition at that point whose mean Kane energy is 1 eV or more lies 1.98 eV higher.", "Some polarisation reaches 1 per μm at 0.82 eV, and at 1.77 eV all of them do, a spread of 0.95 eV. The first polarisation lies along b and the last at 12° from a, 90° apart. In between, the strongest absorption falls back to 0.74 per μm, at 1.47 eV.", "Up to 8 eV, the mean ε₂, smoothed by 0.1 eV, has peaks of 0.82 at 1.0 eV and 12 at 4.0 eV.", "Light of 589 nm lies above the direct gap, so the index there is the real part of a complex one, which we haven't tested and which can change fast with the wavelength. The mean index rises by 0.1488 from 656 to 486 nm, for an Abbe number of 17.3, which doesn't count, since the crystal absorbs at or near those wavelengths.", "Sunlight (AM1.5G) offers 56.5 mA/cm² above the band gap of 0.77 eV, of which a film 500 nm thick on a mirror, with no reflection at its front, absorbs 40.7 by direct transitions. With only the radiative loss of a perfect absorber with that gap, a film's efficiency would be 17.9%.", "The onsets share the error of HSE06's gap. In our tests on 27 semiconductors to which it gave under 1 eV, HSE06 missed the measured gap by 0.2 eV on average.", "The remaining notes are on the crystal's structure and ground state.", "In r²SCAN+rVV10, a gap as narrow as this crystal's is often half the real one, or less."]}, "run_times": {"this_property": ["HSE06 single point with band energies (13 atoms, 60 k-points, bands at 2 k-points): 35 s on 16 vCPUs (AMD EPYC).", "r²SCAN+rVV10 single point with independent-particle optics (13 atoms, 120 k-points, 60-point k-mesh for the optics, 168 bands, k·p interpolation between the k-points): 34 s on 16 vCPUs (AMD EPYC).", "r²SCAN+rVV10 single point with independent-particle optics (13 atoms, 120 k-points, 1 k-point for the optics, 42 empty bands): 18 s on 16 vCPUs (AMD EPYC).", "Together these used 23 vCPU-minutes."]}}